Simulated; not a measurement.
{"formula": "CdZnTe2", "space_group": "I-42d", "property": "spin–orbit splittings at the band edges", "method": {"name": "r²SCAN with spin–orbit coupling", "program": "our DFT code", "known_error": "In our tests on 11 semiconductors with no atom heavier than tellurium, r²SCAN's split-off energies were typically 5% under the measured ones (in Carrier and Wei, arXiv:cond-mat/0403409), while its gaps are usually too narrow, and its spin splittings have had only one test against measurement (Sakano et al., arXiv:1205.3005)."}, "notes": ["The bands, and so the gap, were made self-consistent with spin–orbit coupling, with no atom moved.", "The remaining notes are on the crystal's structure and ground state.", "Only estimates put some other structures of this formula higher, so one may still be lower. They rest partly on a stored DFT result in VASP's r²SCAN+rVV10, shifted by a fit to the scale of our DFT code's r²SCAN+rVV10, and partly on a structure that a learned potential relaxed, and DFT didn't.", "The gap in r²SCAN+rVV10 is typically 20 to 30% too narrow, by our tests.", "With spin–orbit coupling a gap in r²SCAN+rVV10 is usually too narrow, so it needn't be nearer the real one than the gap without."], "structure": {"cell": {"a": 6.321, "c": 12.481}, "sites": [["Cd", "4a", 0, 0, 0], ["Zn", "4b", 0, 0, 0.5], ["Te", "8d", 0.2745, 0.25, 0.125]], "relaxed_in": "r²SCAN+rVV10", "starting_structure": "a calculated one from the Materials Project"}, "values": {"r²SCAN_gap_without_the_coupling_eV": 1.48, "r²SCAN_gap_with_the_coupling_eV": 1.23, "valence_top_at": "Γ", "conduction_bottom_at": "Γ", "valence_split_off_energy_eV": 0.85, "valence_spin_splitting_meV": 0, "valence_spin_splitting_coefficient_α_eV_Å": 0.06, "conduction_spin_splitting_meV": 0, "conduction_spin_splitting_coefficient_α_eV_Å": "under 0.05"}, "ground_state": {"method": "r²SCAN+rVV10", "program": "our DFT code", "energy_above_hull_meV_per_atom": 4, "magnetic_order": "none"}, "notes_on_the_results": {"notes": ["Without the coupling, the valence edge at Γ has three levels within 21 meV. With it, the second pair of levels there lies 14 meV lower than the first, and the third 856 meV lower. That fits one threefold level which the crystal field has split, with a split-off energy of 849 meV, though the levels' orbitals weren't examined.", "Without the coupling, the conduction edge isn't a threefold level that lies clear of the other bands, so it gets no split-off energy.", "Spins at the valence edge: the band's two branches lie within 1 meV of each other. Near Γ they part by 2αk, with a linear coefficient α of 0.06 eV Å across [0 0 1] and next to nothing along it. The spins turn the opposite way to k as k goes round the point, in Dresselhaus's pattern. Their component along any one axis makes up at most 50% of their squared length, with each direction of k weighted by its splitting squared.", "Spins at the conduction edge: the band's two branches lie within 1 meV of each other. Near Γ they have no splitting that is linear in k, or one with a coefficient under 0.05 eV Å."]}, "run_times": {"this_property": ["Our DFT code, r²SCAN single point, 2 runs (8 atoms): 7 s (36 k-points) and 16 s (147 k-points) on 4 vCPUs (AMD EPYC).", "Our DFT code, r²SCAN single point with band energies, 2 runs (8 atoms, 36 k-points): 13 s (bands at 3 k-points) and 28 s (bands at 39 k-points) on 4 vCPUs (AMD EPYC).", "Our DFT code, r²SCAN+SOC single point with band energies (8 atoms, 36 k-points, with a search for the band edges): 1.7 min on 16 vCPUs (AMD EPYC).", "Together these used 31 vCPU-minutes."]}}